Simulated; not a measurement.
{"material": "amorphous Ti₄₉B₃₁Ta₂₀", "family": "amorphous metals", "design": {"base": "Ti", "second": "Ta", "second_percent": 20, "third": "B", "third_percent": 31, "fourth": null, "fourth_percent": 0}, "nominal_atomic_percent": {"B": 31.0, "Ta": 20.0, "Ti": 49.0}, "method": "One cell of this glass, which learned potentials quenched from the melt and DFT then relaxed. One cell's values scatter about the glass's. So fast a quench leaves more disorder than a real glass has, and the composition may really crystallise or unmix. VASP then calculated the cells in r²SCAN at one k-point, without spin. A cell counts as relaxed if no force is over 0.15 eV/Å. For the moduli, our DFT code relaxed the atoms of this cell further, to a tolerance of 0.01 eV/Å, in r²SCAN at one k-point, at VASP's volume and with spin treated as in VASP. No atom moved by more than 0.12 Å. Our DFT code then relaxed the atoms again under each of six strains, at ±1%. A cell gives no moduli if an atom then moves by over 0.15 Å. One k-point is coarse for a metal, so a finer mesh could move the moduli either way. The moduli are Voigt's averages, an upper bound. Neighbours are counted within the mean of their solid-angle shells (but within 0.4 Å of the sum of their covalent radii for a pair of B or P with B, Si, P or Ge), and their means are over the atoms. The mean bond length averages each kind of bond's median. The formation energy is from the elements' crystals and molecules, whose runs had their own cutoff and k-meshes, with no correction.", "check_against_measurements": {"summary": "Against measurements on amorphous metals, this method's mean error, and its root-mean-square error in a change, were: density 3% high and 9% (31 cases); Young's modulus 9% low and 17% (58 cases, and 2 with no value). Over amorphous materials of all sorts, they were 1% high and 2% for 50 bond lengths, and 1% high and 13% for 53 coordination numbers. No formation energy or thermal conductivity was compared. Magnetisations were compared almost only for alloys rich in Fe, Co and Ni. The spins start parallel, so a dilute alloy can keep a moment here and really be no ferromagnet, as Co₄₅Y₅₅ did, with 0.12 T. Moduli for which DFT relaxed the atoms under strain, as here, weren't compared with measurements. In those that were, a learned potential proposed how the atoms shift, which relaxes them less fully, and so gives stiffer values. So this record's method is probably further below measured moduli, on average, than that comparison shows.", "properties": {"density": {"bar": "missed, with an error in a change of 9%, against a bar of 5.5% and 80% for predicting no change", "least_change_taken_as_resolved": "10%"}, "Young's modulus": {"bar": "unchecked", "least_change_taken_as_resolved": "22%"}}}, "atoms_in_the_cell": {"B": 30, "Ta": 20, "Ti": 48}, "density_g_per_cm3": 7.588, "youngs_modulus_gpa": 124.708, "mean_coordination": 11.408, "mean_bond_length_angstrom": 2.685, "formation_energy_ev_per_atom": -0.241, "bulk_modulus_gpa": 155.209, "shear_modulus_gpa": 45.644, "failures": [], "structure_from_the_learned_potential": {"cubic_cell_side_angstrom": 11.127, "positions_angstrom": {"B": [[0.305, 7.133, 0.286], [6.681, 7.486, 10.98], [3.287, 5.593, 5.484], [10.191, 7.505, 10.322], [4.427, 6.23, 2.025], [0.401, 4.891, 2.314], [7.333, 9.945, 1.778], [7.976, 3.042, 5.585], [10.684, 1.68, 2.14], [9.796, 11.037, 4.597], [8.834, 4.145, 4.641], [5.224, 2.084, 8.237], [3.711, 0.64, 1.013], [3.879, 0.615, 5.025], [8.58, 7.505, 5.351], [5.561, 8.693, 7.259], [6.329, 9.477, 8.606], [10.145, 10.8, 9.466], [1.506, 9.28, 3.781], [9.065, 10.043, 1.437], [1.53, 9.357, 1.941], [6.548, 3.216, 0.65], [7.143, 4.795, 8.276], [1.725, 7.96, 0.83], [10.048, 7.218, 4.515], [3.831, 2.946, 8.901], [3.771, 7.08, 4.821], [6.366, 1.383, 3.633], [7.836, 2.28, 1.08], [2.759, 3.452, 7.576]], "Ta": [[3.154, 5.156, 9.362], [11.09, 5.376, 9.426], [8.461, 9.144, 3.701], [10.509, 0.282, 6.985], [0.234, 7.443, 2.664], [10.398, 8.817, 8.414], [8.426, 6.36, 9.4], [4.03, 0.761, 9.878], [0.188, 3.31, 0.397], [6.063, 7.928, 2.2], [3.155, 1.169, 7.201], [8.402, 0.751, 2.721], [0.737, 2.689, 6.669], [7.383, 2.586, 7.741], [5.764, 10.433, 3.761], [1.697, 7.649, 9.547], [10.056, 2.185, 4.57], [7.835, 0.603, 5.491], [5.202, 5.422, 4.066], [11.049, 9.454, 0.155]], "Ti": [[3.94, 9.362, 8.716], [4.172, 2.072, 3.134], [6.855, 1.404, 10.195], [5.702, 3.989, 9.83], [9.563, 0.902, 0.275], [3.27, 2.842, 0.345], [8.18, 11.084, 8.38], [9.566, 4.076, 7.17], [3.254, 7.995, 2.766], [2.484, 5.383, 3.354], [3.596, 9.456, 5.398], [3.067, 10.789, 2.916], [10.624, 9.159, 5.395], [5.964, 7.037, 8.802], [5.857, 1.034, 1.417], [1.43, 0.804, 0.79], [8.286, 9.22, 10.11], [2.965, 9.726, 0.178], [1.28, 2.817, 2.965], [8.623, 7.88, 1.125], [2.931, 3.296, 5.212], [7.91, 8.783, 7.075], [10.113, 2.034, 9.028], [8.495, 3.697, 10.342], [9.469, 3.551, 2.296], [6.134, 7.872, 5.14], [4.281, 7.121, 11.108], [8.309, 6.169, 3.45], [7.055, 3.362, 3.286], [1.32, 10.915, 9.164], [1.622, 9.166, 7.115], [10.177, 6.628, 6.792], [5.72, 9.654, 10.944], [7.42, 5.343, 6.08], [5.559, 2.262, 5.559], [9.894, 5.625, 0.798], [1.617, 2.712, 9.338], [4.804, 4.384, 7.169], [5.635, 11.039, 7.048], [10.942, 10.621, 2.744], [1.53, 7.307, 5.132], [1.905, 5.611, 0.718], [1.624, 5.327, 7.077], [6.852, 5.52, 1.034], [1.383, 0.397, 4.959], [4.586, 4.192, 1.482], [10.977, 4.988, 4.523], [3.772, 7.113, 7.13]]}}, "structure_relaxed_by_dft": {"cubic_cell_side_angstrom": 11.095, "positions_angstrom": {"B": [[0.28, 7.111, 0.296], [6.643, 7.461, 10.944], [3.293, 5.596, 5.478], [10.17, 7.443, 10.257], [4.397, 6.211, 2.049], [0.406, 4.861, 2.324], [7.323, 9.938, 1.784], [7.979, 3.059, 5.546], [10.65, 1.639, 2.094], [9.773, 10.971, 4.611], [8.757, 4.126, 4.518], [5.223, 2.061, 8.167], [3.75, 0.598, 0.982], [3.889, 0.634, 4.98], [8.559, 7.531, 5.333], [5.569, 8.64, 7.219], [6.357, 9.379, 8.577], [10.062, 10.76, 9.419], [1.52, 9.263, 3.738], [9.071, 9.963, 1.464], [1.517, 9.301, 1.928], [6.486, 3.217, 0.662], [7.022, 4.856, 8.202], [1.703, 7.93, 0.823], [10.012, 7.205, 4.508], [3.83, 2.945, 8.788], [3.786, 7.087, 4.813], [6.347, 1.356, 3.722], [7.802, 2.288, 1.089], [2.751, 3.477, 7.53]], "Ta": [[3.181, 5.12, 9.369], [11.032, 5.343, 9.402], [8.425, 9.127, 3.691], [10.505, 0.269, 6.992], [0.233, 7.37, 2.676], [10.435, 8.812, 8.373], [8.363, 6.243, 9.413], [3.991, 0.726, 9.798], [0.173, 3.219, 0.398], [6.023, 7.885, 2.181], [3.122, 1.202, 7.155], [8.381, 0.764, 2.758], [0.749, 2.679, 6.61], [7.359, 2.656, 7.73], [5.837, 10.321, 3.672], [1.732, 7.571, 9.518], [10.029, 2.162, 4.569], [7.839, 0.688, 5.533], [5.189, 5.418, 4.064], [11.005, 9.41, 0.152]], "Ti": [[3.994, 9.282, 8.75], [4.137, 2.043, 3.124], [6.729, 1.426, 10.156], [5.658, 3.993, 9.782], [9.411, 0.798, 0.273], [3.375, 2.767, 0.269], [8.04, 0.009, 8.412], [9.581, 4.063, 7.166], [3.215, 7.934, 2.761], [2.434, 5.378, 3.36], [3.582, 9.393, 5.333], [3.149, 10.695, 2.868], [10.686, 9.125, 5.374], [5.919, 6.984, 8.794], [5.863, 1.041, 1.446], [1.442, 0.765, 0.925], [8.279, 9.117, 10.018], [2.938, 9.678, 0.14], [1.338, 2.789, 2.951], [8.62, 7.794, 1.081], [2.93, 3.334, 5.163], [7.947, 8.87, 7.026], [10.101, 1.987, 9.025], [8.487, 3.629, 10.359], [9.461, 3.542, 2.29], [6.133, 7.82, 5.154], [4.235, 7.107, 11.086], [8.258, 6.173, 3.457], [6.974, 3.335, 3.203], [1.224, 0.052, 9.31], [1.738, 9.379, 7.233], [10.028, 6.657, 6.828], [5.74, 9.675, 10.89], [7.484, 5.323, 6.05], [5.536, 2.258, 5.608], [9.846, 5.57, 0.798], [1.584, 2.858, 9.291], [4.77, 4.427, 7.099], [5.573, 10.952, 6.985], [10.895, 10.58, 2.743], [1.55, 7.323, 5.191], [1.883, 5.571, 0.733], [1.583, 5.289, 7.01], [6.834, 5.505, 0.997], [1.43, 0.405, 4.866], [4.541, 4.188, 1.505], [10.875, 5.014, 4.546], [3.781, 7.139, 7.08]]}}, "run_times": ["tight r²SCAN relaxation in our DFT code, 6 runs (98 to 102 atoms): 24 to 42 s each on 16 vCPUs (AMD EPYC).", "r²SCAN relaxations in our DFT code at a strain of each sign, 22 runs (98 to 102 atoms): 40 to 164 s each on 16 vCPUs (AMD EPYC, Intel Xeon)."]}